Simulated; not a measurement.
{"formula": "Sr3FeTiO7", "space_group": "I4mm", "property": "magnetic ground state among collinear orders", "method": {"name": "r²SCAN+U (U = 2.5 eV on Fe and 1.4 eV on Ti)", "program": "dft", "known_error": "On oxides and halides with a U in our tests, it told rightly whether a magnet has a net moment or is an antiferromagnet in 158 of 184, missed measured ordered moments by 0.3 μB on average, and gave an order to 10 of 11 that really have none. Its competing phases and elements may have used one too. Put on one zero, their energies agreed within 0.13 meV per atom in nine of ten, but about one magnetic run in fifty ended in another state."}, "notes": ["The moments are spins alone, and a site's is that within a sphere whose radius is about 0.4 of its atom's shortest bond.", "A label such as O4 counts that element's sites, in the structure's order.", "The polarisation is averaged over about 0.1 eV."], "caution": "Some of these results are doubtful; see the notes after them.", "values": {"magnetic_order": "ferromagnetic", "kind_of_order_is_decided_in_this_method": false, "net_moment_μB_per_formula_unit": 4.0, "magnetisation_T": 0.31, "site_moments_μB": {"Fe": 3.49, "O4": 0.07}, "spin_polarisation_at_fermi_level_percent": 100, "whole_band_gap_of_the_insulating_spin_eV": 1.46, "list_of_orders": [{"order": "spins opposed in none of the Fe–Fe pairs at 3.89 Å and all at 10.45 Å", "energy_meV_per_magnetic_atom": -0.1}, {"order": "parallel spins", "energy_meV_per_magnetic_atom": 0}, {"order": "spins opposed in 1/4 of the Fe–Fe pairs at 3.89 Å and 1/4 at 10.45 Å", "energy_meV_per_magnetic_atom": 12.7}, {"order": "spins opposed in half of the Fe–Fe pairs at 3.89 Å and half at 10.45 Å", "energy_meV_per_magnetic_atom": 122}, {"order": "spins opposed in all of the Fe–Fe pairs at 3.89 Å and half at 10.45 Å", "energy_meV_per_magnetic_atom": 238}]}, "structure": {"cell": {"a": 3.891, "c": 20.156}, "sites": [["Sr", "2a", 0, 0, 0], ["Sr", "2a", 0, 0, 0.179], ["Sr", "2a", 0, 0, 0.3668], ["Fe", "2a", 0, 0, 0.5847], ["Ti", "2a", 0, 0, 0.7791], ["O", "2a", 0, 0, 0.4894], ["O", "2a", 0, 0, 0.68], ["O", "2a", 0, 0, 0.8756], ["O", "4b", 0, 0.5, 0.0857], ["O", "4b", 0, 0.5, 0.2777]], "relaxed_in": "r²SCAN+U (U = 2.5 eV on Fe and 1.4 eV on Ti)", "starting_structure": "a calculated one, made by putting other elements into a structure from the Materials Project or the Crystallography Open Database and relaxing it with the learned potential PET-OMat"}, "ground_state": {"method": "r²SCAN+U", "program": "dft", "energy_above_hull_meV_per_atom": 5}, "notes_on_the_results": {"notes": ["By their coarse meshes of k-points, the list's energies can be several meV off.", "The magnetic order is undecided, since the lowest states are too close to rank with confidence. One of them has opposed spins and no net moment, and the values are for another. The pairs that O bridges at over 140° are Fe–O–Fe at 3.89 Å (179°).", "This is the lowest state found from six collinear starts. The list's distances and energies, per Fe, are from rougher runs with fewer k-points, on the structure relaxed from parallel spins. With the full k-points, and relaxed only where that promised a gain, the best other state lies within 0.1 meV per Fe of it. The list leaves out the state without moments, which lies at +2691.", "The Fe ions lie on a symmetry axis and, by a rough count from the net moment, may have their d level partly filled, and no run started from a Jahn–Teller distortion that alternates from ion to ion. So r²SCAN+U could have missed a gap that needs such a distortion, or an order of the orbitals or charges.", "The electrons with a U may settle in several states, and this is the lowest that a search found in this cell.", "It is a half-metal, with its gap in the minority spin.", "The crystal comes out as a metal with its U, which suits insulators: a U favours moments, and an order of charges or orbitals that would open a gap can be missed."]}}